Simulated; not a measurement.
{"formula": "HgGaCl3", "space_group": "P2_1", "property": "electric field gradients and quadrupole couplings", "method": {"name": "r²SCAN+rVV10", "program": "dft", "known_error": "These runs use's own PAW data, which differ from the ground state's."}, "notes": ["The gradients are for atoms at rest. Vzz is the tensor's principal value of largest size. A coupling is the size of eQVzz/h, for the isotope's tabulated quadrupole moment Q (Stone, IAEA, INDC(NDS)-0833, 2021). A site's number counts its element's sites in the structure's order.", "Spin–orbit coupling is left out, which can move the gradients at and beside Hg. In our tests it moved some heavy elements' by next to nothing, and Bi's in Bi₂Se₃ by over half.", "We haven't compared a gradient at Hg with measurement, so the known error doesn't cover it.", "The remaining notes are on the crystal's structure and ground state.", "The gap of a halide in r²SCAN+rVV10 is typically 25 to 35% too narrow, by our tests."], "caution": "Some of these results are doubtful; see the notes after them.", "values": {"sites": {"Hg": {"Vzz_1e21_V_per_m2": -36.4, "asymmetry": 0.28, "Vzz_axis": "towards a neighbouring Cl", "isotope": "201Hg", "quadrupole_coupling_size_MHz": 340, "highest_NQR_line_MHz": 172}, "Ga": {"Vzz_1e21_V_per_m2": 7.09, "asymmetry": 0.63, "isotope": "69Ga", "quadrupole_coupling_size_MHz": 29.3, "highest_NQR_line_MHz": 15.6}, "Cl1": {"Vzz_1e21_V_per_m2": 16.8, "asymmetry": 0.24, "isotope": "35Cl", "quadrupole_coupling_size_MHz": 33.2, "highest_NQR_line_MHz": 16.7}, "Cl2": {"Vzz_1e21_V_per_m2": 16.3, "asymmetry": 0.24, "isotope": "35Cl", "quadrupole_coupling_size_MHz": 32.2, "highest_NQR_line_MHz": 16.2}, "Cl3": {"Vzz_1e21_V_per_m2": -13.0, "asymmetry": 0.9, "isotope": "35Cl", "quadrupole_coupling_size_MHz": 25.6, "highest_NQR_line_MHz": 14.4}}}, "structure": {"cell": {"a": 6.122, "b": 5.887, "c": 7.046, "beta": 95.16}, "sites": [["Hg", "2a", 0.2472, 0, 0.2765], ["Ga", "2a", 0.1359, 0.3709, 0.7842], ["Cl", "2a", 0.1565, 0.0057, 0.7303], ["Cl", "2a", 0.3299, 0.4502, 0.051], ["Cl", "2a", 0.3537, 0.5142, 0.5655]], "relaxed_in": "r²SCAN+rVV10", "starting_structure": "a calculated one from the Alexandria database"}, "ground_state": {"method": "r²SCAN+rVV10", "program": "dft", "energy_above_hull_meV_per_atom": 7, "magnetic_order": "none"}, "notes_on_the_results": {"notes": ["Where the asymmetry is near 1, Vzz's sign and axis say little.", "The remaining notes are on the crystal's structure and ground state.", "The crystal's relaxation moved far from the starting structure."]}, "run_times": {"this_property": ["r²SCAN+rVV10 single point with electric field gradients (10 atoms, 160 k-points): 21 s on 4 vCPUs (Intel Xeon)."]}}